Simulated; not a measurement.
{"formula": "Rb3Au3Sb2", "space_group": "R-3m", "property": "surface energy and band edges", "of": {"face": "(0 0 0 1)", "termination": "half a plane of Rb, with Sb at 1.71 Å beneath it as cut"}, "method": {"name": "r²SCAN+rVV10 on a slab, with HSE06 for the band edges that are marked so", "program": "dft", "known_error": "In our tests on ten faces, ionisation energies were on average 0.4 eV off in HSE06 and 0.8 in r²SCAN, and up to 1.1 and 1.7 too low (MgO), and seven faces' affinities 0.3 and 0.4 eV off on average, and up to 0.9 and 1.2; the surface energy is untested."}, "notes": ["The cut leaves half of one plane on each side, and a face that ends in a whole plane can have very different values.", "The cut breaks 14.1 Rb–Sb (3.59 to 4.07 Å) bonds per nm², besides 8.4 Rb–Au (4.07 Å) and 8.4 Rb–Rb (4.15 Å) contacts, for the two new faces together.", "The slab is bare and stoichiometric. A learned potential (PET-OMat) chose its cut and starting positions, from which r²SCAN+rVV10 relaxed it, with its middle held. A reconstruction may have been missed.", "The values leave out spin–orbit coupling.", "The remaining notes are on the crystal's structure and ground state.", "The gap in r²SCAN+rVV10 is typically 20 to 30% too narrow, by our tests."], "values": {"surface_energy_J_per_m2": 0.29, "ionisation_energy_eV": 2.93, "electron_affinity_eV": 1.65, "ionisation_energy_hse06_eV": 3.1, "electron_affinity_hse06_eV": 1.55, "gap_at_face_eV": 1.28, "tensile_surface_stress_averaged_over_directions_N_per_m": -0.2, "outer_atoms_move_out_from_slab_middle_A": {"Rb": -0.85}}, "structure": {"cell": {"a": 6.406, "c": 21.78}, "sites": [["Rb", "3a", 0, 0, 0], ["Rb", "6c", 0, 0, 0.4198], ["Au", "9d", 0.5, 0, 0.5], ["Sb", "6c", 0, 0, 0.255]], "relaxed_in": "r²SCAN+rVV10", "starting_structure": "a measured one from the Crystallography Open Database", "slab": {"atoms": 48, "thickness_A": 21.8, "surface_cell": {"a": 6.41, "b": 11.1, "gamma": 90.0}}}, "ground_state": {"method": "r²SCAN+rVV10", "program": "dft", "energy_above_hull_meV_per_atom": 0, "magnetic_order": "none"}, "run_times": {"this_property": ["The learned potential PET-OMat, first guess at the structure, which DFT may not use (8 atoms): 11 s on 4 vCPUs (Intel Xeon).", "The learned potential PET-OMat, screening and relaxations of candidate slabs, 3 runs (at most 128 atoms): from 74 s (1 face) to 6.2 min (12 faces) on 16 vCPUs (AMD EPYC), summing to 9.8 min.", "r²SCAN+rVV10 relaxation in a fixed cell (32 atoms, 6 k-points, cell with vacuum, 5 steps): 70 s on 4 vCPUs (Intel Xeon 6975P-C).", "r²SCAN+rVV10 relaxation in a fixed cell, 6 runs (cell with vacuum): from 30 s (48 atoms, 6 k-points, 4 steps) to 3.0 min (96 atoms, 4 k-points, 7 steps) on 16 vCPUs (AMD EPYC), summing to 10 min.", "r²SCAN+rVV10 single point, 17 runs: from 14 s (32 atoms, 4 k-points, cell with vacuum) to 4.6 min (80 atoms, 35 k-points, cell with vacuum) on 16 vCPUs, summing to 21 min.", "r²SCAN+rVV10 single point, 3 runs: from 9 s (8 atoms, 60 k-points) to 14 s (16 atoms, 32 k-points) on 4 vCPUs, summing to 33 s.", "r²SCAN+rVV10 single point with band energies, 3 runs (cell with vacuum): from 76 s (48 atoms, 8 k-points, bands at 14 k-points) to 6.1 min (80 atoms, 35 k-points, bands at 17 k-points) on 16 vCPUs, summing to 12 min.", "r²SCAN+rVV10 single point with band energies, 2 runs (8 atoms, bands at 1 k-point): 6 s (36 k-points) and 7 s (108 k-points) on 4 vCPUs (AMD EPYC).", "HSE06 single point with band energies (8 atoms, 108 k-points, bands at 4 k-points): 46 s on 16 vCPUs (AMD EPYC).", "HSE06 single point, 3 runs (cell with vacuum): from 66 s (32 atoms, 4 k-points) to 10 min (64 atoms, 4 k-points) on 16 vCPUs (AMD EPYC), summing to 19 min.", "Together these used 19 vCPU-hours.", "These runs were for 5 cuts of its faces together."]}}